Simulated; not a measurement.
{"series": "Capture at the (-1/-2) level of v_Ge in germanium, alone and with a neighbouring defect", "what_changes": "the neighbour", "about": "These values are gathered from the members' own records, and the series may have further members that aren't given here. A pair of members is compared in the methods that have both. The methods disagree on it if two put it in opposite orders, each by more than any stated margin, and it's otherwise too close to tell if one is within that margin. Signs are counted likewise. A percentage is null where the mean size is within the margin. Agreement between methods doesn't show that they're right.", "quantities": [{"quantity": "the level above the valence band, in eV", "methods_and_checks": ["DFT, in supercells of 120 to 224 sites, with the screened hybrid HSE06, r²SCAN with 1/ε∞ of exact exchange (DD-r²SCAN), the middle-range hybrid HISS and plain r²SCAN. Each has its own band edges and its own curves, along the line between the two charges' minima. A small v is a vacancy. HSE06's levels passed their lab check, missing 55 measured ones, mostly in Si, Ge and GaN, by 0.13 eV on average (10% of the gap), while HISS's and r²SCAN's failed it. HSE06's differences within a host missed by 0.14 eV, nearly their own mean size, its only three in oxides were about 0.4 eV too shallow, and no gate oxide or silicon nitride was checked."], "members": [{"member": "v_Ge", "note": "Its own record has further notes.", "HSE06": 0.33}, {"member": "v_Ge–v_Ge", "note": "Its own record has further notes.", "HSE06": 0.32}, {"member": "v_Ge–H_i", "note": "Its own record has further notes.", "DD-r²SCAN": 0.36, "HISS": 0.53}, {"member": "v_Ge–Li_i", "note": "Its own record has further notes."}, {"member": "B_Ge–v_Ge", "note": "Its own record has further notes.", "HSE06": 0.42, "DD-r²SCAN": 0.37, "HISS": 0.55}, {"member": "C_Ge–v_Ge", "note": "Its own record has further notes.", "HSE06": 0.43, "DD-r²SCAN": 0.37, "HISS": 0.57}, {"member": "N_Ge–v_Ge", "note": "Its own record has further notes.", "DD-r²SCAN": 0.37, "HISS": 0.58}, {"member": "v_Ge–O_i", "note": "Its own record has further notes.", "HSE06": 0.59, "HISS": 0.78, "r²SCAN": 0.42}, {"member": "v_Ge–F_i", "note": "Its own record has further notes.", "HSE06": 0.55, "r²SCAN": 0.37}, {"member": "Si_Ge–v_Ge", "note": "Its own record has further notes."}, {"member": "P_Ge–v_Ge", "note": "Its own record has further notes.", "HSE06": 0.42, "DD-r²SCAN": 0.36}, {"member": "S_Ge–v_Ge", "note": "Its own record has further notes.", "HSE06": 0.45, "HISS": 0.66}, {"member": "Ga_Ge–v_Ge", "note": "Its own record has further notes.", "HSE06": 0.37}, {"member": "As_Ge–v_Ge", "note": "Its own record has further notes.", "DD-r²SCAN": 0.36, "HISS": 0.55}, {"member": "In_Ge–v_Ge", "note": "Its own record has further notes. In In_Ge–v_Ge(-1), In has left its site. In In_Ge–v_Ge(-2), In has left its site.", "HISS": 0.47}, {"member": "Sn_Ge–v_Ge", "note": "Its own record has further notes. In Sn_Ge–v_Ge(-1), Sn has left its site. In Sn_Ge–v_Ge(-2), Sn has left its site.", "HISS": 0.43}, {"member": "Sb_Ge–v_Ge", "note": "Its own record has further notes.", "HSE06": 0.36}, {"member": "Bi_Ge–v_Ge", "note": "Its own record has further notes."}]}, {"quantity": "the mean of the two charges' relaxation energies, in eV", "methods_and_checks": ["DFT, in supercells of 120 to 224 sites, with the screened hybrid HSE06, r²SCAN with 1/ε∞ of exact exchange (DD-r²SCAN), the middle-range hybrid HISS and plain r²SCAN. Each has its own band edges and its own curves, along the line between the two charges' minima. A small v is a vacancy. These missed their lab check: 20 in HSE06, mostly in GaN, were too large by 0.17 eV on average (53% of their mean), as an offset and not a factor, though changes within a host were good to 28%."], "members": [{"member": "v_Ge", "note": "Its own record has further notes."}, {"member": "v_Ge–v_Ge", "note": "Its own record has further notes."}, {"member": "v_Ge–H_i", "note": "Its own record has further notes."}, {"member": "v_Ge–Li_i", "note": "Its own record has further notes."}, {"member": "B_Ge–v_Ge", "note": "Its own record has further notes."}, {"member": "C_Ge–v_Ge", "note": "Its own record has further notes."}, {"member": "N_Ge–v_Ge", "note": "Its own record has further notes."}, {"member": "v_Ge–O_i", "note": "Its own record has further notes."}, {"member": "v_Ge–F_i", "note": "Its own record has further notes. HSE06's and r²SCAN's rest on an extended curve."}, {"member": "Si_Ge–v_Ge", "note": "Its own record has further notes. HSE06's rests on an extended curve."}, {"member": "P_Ge–v_Ge", "note": "Its own record has further notes."}, {"member": "S_Ge–v_Ge", "note": "Its own record has further notes."}, {"member": "Ga_Ge–v_Ge", "note": "Its own record has further notes."}, {"member": "As_Ge–v_Ge", "note": "Its own record has further notes."}, {"member": "In_Ge–v_Ge", "note": "Its own record has further notes. In In_Ge–v_Ge(-1), In has left its site. In In_Ge–v_Ge(-2), In has left its site."}, {"member": "Sn_Ge–v_Ge", "note": "Its own record has further notes. In Sn_Ge–v_Ge(-1), Sn has left its site. In Sn_Ge–v_Ge(-2), Sn has left its site."}, {"member": "Sb_Ge–v_Ge", "note": "Its own record has further notes."}, {"member": "Bi_Ge–v_Ge", "note": "Its own record has further notes."}]}, {"quantity": "the classical barrier to capturing an electron, in eV, where the level is in the gap and the curves give one under 2.5", "methods_and_checks": ["DFT, in supercells of 120 to 224 sites, with the screened hybrid HSE06, r²SCAN with 1/ε∞ of exact exchange (DD-r²SCAN), the middle-range hybrid HISS and plain r²SCAN. Each has its own band edges and its own curves, along the line between the two charges' minima. A small v is a vacancy. These missed their lab check: half of 16 in HSE06 were 0.12 to 2.3 eV where the measured activation energy is under 0.09, so a high one doesn't show that the real capture is slow."], "members": [{"member": "v_Ge", "note": "Its own record has further notes."}, {"member": "v_Ge–v_Ge", "note": "Its own record has further notes. HSE06's is over 2.5. DD-r²SCAN's rests on an extended curve."}, {"member": "v_Ge–H_i", "note": "Its own record has further notes. HSE06's rests on an extended curve."}, {"member": "v_Ge–Li_i", "note": "Its own record has further notes. HSE06's rests on an extended curve."}, {"member": "B_Ge–v_Ge", "note": "Its own record has further notes. HSE06's and HISS's rest on an extended curve."}, {"member": "C_Ge–v_Ge", "note": "Its own record has further notes. DD-r²SCAN's and HISS's rest on an extended curve."}, {"member": "N_Ge–v_Ge", "note": "Its own record has further notes. HISS's rests on an extended curve."}, {"member": "v_Ge–O_i", "note": "Its own record has further notes.", "HSE06": 0.01, "DD-r²SCAN": 0.0}, {"member": "v_Ge–F_i", "note": "Its own record has further notes. HSE06's and r²SCAN's rest on an extended curve.", "HSE06": 0.01, "r²SCAN": 0.0}, {"member": "Si_Ge–v_Ge", "note": "Its own record has further notes."}, {"member": "P_Ge–v_Ge", "note": "Its own record has further notes."}, {"member": "S_Ge–v_Ge", "note": "Its own record has further notes. HSE06's and DD-r²SCAN's rest on an extended curve."}, {"member": "Ga_Ge–v_Ge", "note": "Its own record has further notes. HSE06's is 0.3 to 0.6, by where the extension begins."}, {"member": "As_Ge–v_Ge", "note": "Its own record has further notes. HSE06's rests on an extended curve."}, {"member": "In_Ge–v_Ge", "note": "Its own record has further notes. In In_Ge–v_Ge(-1), In has left its site. In In_Ge–v_Ge(-2), In has left its site."}, {"member": "Sn_Ge–v_Ge", "note": "Its own record has further notes. In Sn_Ge–v_Ge(-1), Sn has left its site. In Sn_Ge–v_Ge(-2), Sn has left its site. HSE06's and HISS's rest on an extended curve."}, {"member": "Sb_Ge–v_Ge", "note": "Its own record has further notes. HSE06's is 0.6 to 2.0, by where the extension begins. HISS's rests on an extended curve. In HSE06 the carrier moves to other atoms on the way to the conduction band, and the curves follow it."}, {"member": "Bi_Ge–v_Ge", "note": "Its own record has further notes. HSE06's is 0.5 to 1.2, by where the extension begins. DD-r²SCAN's, HISS's and r²SCAN's rest on an extended curve. In HSE06 the range of the electron's barrier includes an extension from a point at which two orbitals seem to mix, which tends to be too high."}]}, {"quantity": "the classical barrier to capturing a hole, in eV, where the level is in the gap and the curves give one under 2.5"}]}